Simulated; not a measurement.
{"step": "TiI4* + SiI3* → TiI3* + SiI4*", "face": "Ti₅Si₃(0001)", "about": "Part of a network of reactions for the thermal atomic layer deposition of Ti5Si3 on itself. The slab was cut from the crystal at rev-vdW-DF2's lattice (a = 7.444, c = 5.105 Å), and is 7.7 Å thick, with its lowest 53% of atoms held and Si and Ti outermost. In rev-vdW-DF2 it had the lowest surface energy of 13 endings of 3 low-index faces that aren't polar, each in its smallest cell, at chemical potentials midway between those of the film's equilibria with its two neighbouring solids. It's a magnet in rev-vdW-DF2, with up to 0.3 μB on an atom, and the learned potentials that proposed its structures take no spin. In rev-vdW-DF2's tests of this slab with Cl, CO and an adatom, a finer k-mesh than the energies' moved an energy of adsorption by up to 0.005 eV (0.2%), and more held layers by 0.08 eV (3.8%), where the percentages are of those energies' mean size. The moments lie in the slab's held underside, and the calculated crystal has none. They vary by a few μB a cell with the method and the k-mesh, at little cost in energy. r²SCAN+rVV10 would make the clean slab a stronger magnet, and 10 meV an atom lower than without spin, but that state isn't used.", "method": "Plane-wave PAW DFT in our DFT code. rev-vdW-DF2 made the structures and vibrations, from starts that learned potentials proposed, and r²SCAN+rVV10, optB88-vdW and RPBE are single points on those structures. optB88-vdW is close kin to rev-vdW-DF2, so their agreement shows little, and RPBE has no dispersion, so it binds large fragments too weakly. A star marks what is adsorbed. Each fragment is alone in its cell on a clean face, where a film that grows is crowded and rough. Energies are electronic, with no zero-point energy unless they say so. The slab is Ti54Si36, with its lowest 48 atoms held, in a cell of 1.44 nm² by 27.5 Å, with a dipole correction. Its k-mesh is 2×2 shifted for structures and 3×3 shifted for energies, which are extrapolated from a Gaussian smearing of 0.2 eV. Each energy had a search for lower electronic states. rev-vdW-DF2's also tested for a magnet, and the other methods have spin only where it found one. Wavenumbers are with the slab held still, so by the reduced mass the stretch of a bond to one of its atoms is too low, by up to about half where that atom is much the lighter. Reactants and products are each at their lowest found, and apart, from runs that aren't among those timed here. For a metal complex that any cycle doses, a whole silane, H2, O2, O3 and N2O, that is only among the forms in which it lands from the gas. Atoms count as bonded within 1.22 times the sum of their covalent radii plus 0.1 Å, and hollows of different stacking aren't told apart.", "search": "The learned potential PET-MAD began 36 scans and 80 guesses with the bonds half made, and refined the lowest, which it also tried at 24 other places. Another learned potential climbed from 32 copies of the lowest tops. A second search began from a low pose of TiI4* that DFT had relaxed. DFT tried 3 of the lowest paths, and a lower one may exist. Moves between sites and conformers are taken to be faster than the step. One calculator jumped between all these structures, which is the likely cause of any warning on its trajectory's energy.", "known_errors": ["Against 15 barriers of small molecules on Ru, Rh, Ir and NiAl, derived from measurements (three are those of functionals that match molecular beams, one of them RPBE), the mean absolute error was 0.41 eV (46% of the mean size) in rev-vdW-DF2, 0.50 (55%) in r²SCAN+rVV10, 0.35 (39%) in optB88-vdW and 0.16 (18%) in RPBE. On average rev-vdW-DF2 put the 7 from the gas 0.56 eV (77%) too low, the 5 splittings on the surface 0.29 eV (31%) too low and the 3 recombinations 0.28 eV (22%) too high. In rev-vdW-DF2, 29 differences between them of over 0.2 eV (0.87 on average) were 58% off, and 86% had the right sign. So rev-vdW-DF2 missed our pass mark (0.2 eV and 25%, with differences under 50% off and 85% right in sign). RPBE met it. Trends between faces are barely tested. No measured case had a halogen, a precursor or a large ligand, or was on Mo or a silicide.", "In all 26 whole reactions that were checked against tabulated enthalpies (of metal halides, carbonyls and RuO₄), all four methods put the way from the gaseous precursor to the film too far uphill, by a mean 1.6 to 1.9 eV a molecule (47% to 57% of the mean size). Their spread doesn't show this error, and how it's shared among the steps is unknown.", "A random 162 steps were searched again on PET-MAD alone, about three times as hard and from another seed. In rev-vdW-DF2 its top was over 0.1 eV lower (about 14% of a typical barrier) in 24, and that much higher in 11. Only 10 of the lower ones were converged saddles that lead to the products, and those were at most 0.5 eV lower.", "As a test of the program alone, VASP made r²SCAN+rVV10 single points on the same structures for 1099 steps of smaller fragments without spin. Its barriers differed from our DFT code's by a mean 0.004 eV (0.6% of their mean size), and by at most 0.03."], "outcome": "The top is a saddle that was converged on DFT's forces, with a negative curvature along its mode. DFT relaxations from its two sides gave the structures before and after it. Those could stop at 0.05 eV/Å, so either may be a shelf and no true minimum.", "reaction_energy_eV": {"rev-vdW-DF2": 1.35, "r²SCAN+rVV10": 1.5, "optB88-vdW": 1.22, "RPBE": 0.68, "range": "0.82 eV, 69% of their mean size (0.28 eV without RPBE)", "signs": "agree"}, "in_rev-vdW-DF2": {"apart": {"TiI4*": "Ti to 1 Si and 2 Ti; I to 1 Ti (×3); I to 3 Ti", "SiI3*": "I to 1 Ti (×3); Si to 3 Ti", "TiI3*": "Ti to 3 Si and 4 Ti; I to 1 Ti (×3)", "SiI4*": "I to 1 Ti (×3)"}, "along_the_path": {"before": {"eV_against_the_top_on_the_structures_mesh": -1.2, "parting_Ti1–I2_Å": 2.69, "forming_I2–Si7_Å": 7.55, "bonded": "Ti to 3 Ti; I to 1 Ti (×6)"}, "top": {"eV_against_the_top_on_the_structures_mesh": 0.0, "parting_Ti1–I2_Å": 4.35, "forming_I2–Si7_Å": 5.32, "bonded": "Ti to 3 Ti; I to 1 Ti (×6)"}, "after": {"eV_against_the_top_on_the_structures_mesh": -1.23, "parting_Ti1–I2_Å": 6.49, "forming_I2–Si7_Å": 2.56, "bonded": "Ti to 3 Ti; I to 1 Ti (×6)"}}, "at_the_top": {"bonds_to_the_slab_Å": {"Ti1–Ti(s)": [2.79, 2.96, 2.96], "I3–Ti(s)": [2.88], "I4–Ti(s)": [2.88], "I5–Ti(s)": [3.02], "I6–Ti(s)": [2.83], "I8–Ti(s)": [2.84], "I9–Ti(s)": [2.83]}, "own_bonds_Å": {"Ti1–I3": 2.65, "Ti1–I4": 2.65, "Ti1–I5": 2.56, "I2–I5": 3.2, "I6–Si7": 2.67, "Si7–I8": 2.66, "Si7–I9": 2.66}, "bader_charge_e": "not given, as its basins were doubtful", "work_function_eV": {"clean": 4.54, "with_it": 5.57}, "d_band_centre_of_the_bonded_atoms_when_clean_eV": 0.95, "moment_of_the_cell_μB": {"clean": 2.07, "with_it": 0.97}, "largest_move_of_a_slab_atom_Å": 0.16, "wavenumbers_cm-1": "23i 7 27 31 33 36 37 41 42 46 57 69 69 81 83 85 88 89 94 97 119 184 222 229 251 261 288", "structure_Å": "Ti1 0.00 0.00 2.16; I2 -1.92 1.08 5.91; I3 2.28 1.18 2.78; I4 0.11 -2.57 2.77; I5 -2.17 1.24 2.73; I6 -8.24 4.75 2.73; Si7 -6.23 3.59 4.07; I8 -4.25 4.76 2.73; I9 -6.26 1.29 2.73; Ti(s) 0.20 -1.97 -0.04; Ti(s) -1.36 0.78 -0.14; Ti(s) 1.80 0.80 -0.04; Ti(s) -7.92 4.56 -0.08; Ti(s) -4.58 4.56 -0.08; Ti(s) -6.24 1.67 -0.08"}}, "notes": ["SiI4* is taken as it lands from the gas, with no full bond from its Si to the slab. A form with one may be much lower, and may be the one in which it lands on another face."], "doubts": ["Some of these results are doubtful; see the notes after them."], "notes_on_the_results": {"doubts": ["TiI4* has no spin in r²SCAN+rVV10, which would make the slab a stronger magnet. Its energy includes rev-vdW-DF2's change with spin less the clean slab's, of -0.01 eV.", "TiI4* had the program's warning on its electronic state: unconfirmed state.", "SiI3* has no spin in r²SCAN+rVV10, which would make the slab a stronger magnet. Its energy includes rev-vdW-DF2's change with spin less the clean slab's, of -0.01 eV.", "SiI3* had the program's warning on its electronic state: unconfirmed state.", "TiI3* has no spin in r²SCAN+rVV10, which would make the slab a stronger magnet. Its energy includes rev-vdW-DF2's change with spin less the clean slab's, of -0.06 eV.", "SiI4* has no spin in r²SCAN+rVV10, which would make the slab a stronger magnet. Its energy includes rev-vdW-DF2's change with spin less the clean slab's, of 0.00 eV.", "SiI4* had the program's warning on its electronic state: unconfirmed state.", "The top has no spin in r²SCAN+rVV10, which would make the slab a stronger magnet. Its energy includes rev-vdW-DF2's change with spin less the clean slab's, of 0.00 eV.", "The top had the program's warning on its electronic state: unconfirmed state."]}, "run_times": ["a search for a fragment's poses with the learned potential PET-MAD (95 atoms): 1,483 s on 16 vCPUs (Intel Xeon).", "a search for a step's saddles with the learned potential PET-MAD, 2 runs (99 atoms): 3,158 to 5,817 s each on 16 vCPUs (AMD EPYC, Intel Xeon).", "rev-vdW-DF2 search for a saddle and its ends in our DFT code, with the learned potential PET-MAD choosing the steps, 2 runs (99 atoms): 3,721 to 4,423 s each on 16 vCPUs (AMD EPYC, Intel Xeon).", "rev-vdW-DF2 relaxation of a slab in our DFT code (90 atoms): 360 s on 16 vCPUs (AMD EPYC).", "rev-vdW-DF2 single point on a slab in our DFT code, with a search for lower electronic states, 5 runs (90 to 99 atoms): 75 to 3,225 s each on 16 vCPUs (AMD EPYC).", "r²SCAN+rVV10 single point on a slab in our DFT code, with a search for lower electronic states, 2 runs (90 to 99 atoms): 168 to 242 s each on 16 vCPUs (AMD EPYC).", "optB88-vdW single point on a slab in our DFT code, with a search for lower electronic states, 2 runs (90 to 99 atoms): 1,746 to 2,312 s each on 16 vCPUs (AMD EPYC, Intel Xeon).", "RPBE single point on a slab in our DFT code, with a search for lower electronic states, 2 runs (90 to 99 atoms): 973 to 1,294 s each on 16 vCPUs (AMD EPYC).", "searches for saddles and their ends with a learned potential, and not DFT (99 atoms): 41 s on one shared H100.", "rev-vdW-DF2 force constants of an adsorbate by finite differences in our DFT code, 2 runs (99 atoms): 1,050 to 2,097 s each on 16 vCPUs (AMD EPYC, Intel Xeon)."]}